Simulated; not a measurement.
{"formula": "C3H7CdNO6", "space_group": "Pna2_1", "property": "orbital make-up of the electronic states", "method": {"name": "r²SCAN+rVV10, with Löwdin's projections of the states", "program": "our DFT code", "known_error": "In our tests on 61 crystals, our DFT code and VASP agreed within 0.05 eV on a centre and 1 point on a share nine times in ten, but another choice of orbitals often changes a share by 10 to 60% of itself, and typically moves a centre by 0.1 eV, or by 0.3 for an early metal's d and 0.7 for a metal's p."}, "notes": ["Our DFT code projects the states on free atoms' orbitals, made orthogonal by Löwdin's method, and our own script averages over energy, so counts and shares are approximate.", "A shell's centre is the mean energy of the middle 80% of its filled states, over all its element's atoms, and its marks are the means around their 10% and 90% points. Its count includes its share of the bonds, so a formally empty shell has one too.", "What a shell has below the lowest energy that is counted, as in the 2s bands of N, O and F, is left out, so its count can be short.", "In our tests against measurement (in arXiv:1505.05245 and arXiv:2007.11150), r²SCAN put the d states of Zn and Cd 1.6 to 3.2 eV too high.", "Energies are from the valence-band top, and states are counted down to −12 eV, or −17 for Cd 4d. A shell may have gaps between its marks, so its centre is a mean and needn't be a level. Weight in a distant band can pull a mark far out, and the centre too.", "The shares of the highest filled and the lowest empty state are means over any states that are degenerate with them. Those within 0.3 eV can differ, since a flatter band nearby can outweigh that state.", "The rest of the states lies in shells that aren't named, such as most elements' outer s, or in no orbital, as between the atoms. Most metals' empty p shells aren't projected on, so their neighbours' counts and shares take in part of that weight.", "The remaining notes are on the crystal's structure and ground state.", "The gap in r²SCAN+rVV10 is typically 20 to 30% too narrow, by our tests."], "values": {"filled_shells": {"N 2p": {"electrons_per_atom": 4.2, "centre_eV": -6.9, "lower_mark_eV": -7.5, "upper_mark_eV": -4.9}, "H 1s": {"electrons_per_atom": 0.6, "centre_eV": -6.21, "lower_mark_eV": -9.0, "upper_mark_eV": -0.6}, "Cd 4d": {"electrons_per_atom": 10.0, "centre_eV": -5.66, "lower_mark_eV": -6.8, "upper_mark_eV": -4.0}, "C 2p": {"electrons_per_atom": 2.0, "centre_eV": -5.73, "lower_mark_eV": -8.9, "upper_mark_eV": -4.0}, "O 2p": {"electrons_per_atom": 4.8, "centre_eV": -2.9, "lower_mark_eV": -7.2, "upper_mark_eV": -0.3}}, "shares_within_0.3_eV_of_the_valence_band_top_percent": {"O 2p": 82, "H 1s": 8, "Cd 4d": 7, "C 2p": 1, "N 2p": 1, "the rest": 2}, "shares_within_0.3_eV_of_the_conduction_band_bottom_percent": {"C 2p": 52, "O 2p": 35, "H 1s": 1, "the rest": 11}, "shares_of_the_highest_filled_state_percent": {"O 2p": 83, "Cd 4d": 7, "H 1s": 6, "C 2p": 1, "N 2p": 1, "the rest": 2}, "shares_of_the_lowest_empty_state_percent": {"C 2p": 50, "O 2p": 35, "H 1s": 1, "the rest": 14}}, "structure": {"cell": {"a": 6.931, "b": 9.485, "c": 10.569}, "sites": [["N", "4a", 0.1643, 0.1353, -0.0029], ["H", "4a", 0.0635, 0.2342, 0.3648], ["H", "4a", 0.0225, 0.1092, 0.0177], ["H", "4a", 0.174, 0.1747, 0.9068], ["H", "4a", 0.1269, 0.7655, 0.0703], ["H", "4a", 0.2185, 0.2046, 0.0623], ["H", "4a", 0.2448, 0.0444, 0.0036], ["H", "4a", 0.1974, 0.9753, 0.3414], ["Cd", "4a", 0.0998, 0.4934, 0.2076], ["C", "4a", 0.0538, 0.7936, 0.7982], ["C", "4a", 0.2051, 0.4676, 0.9236], ["C", "4a", 0.2392, 0.7905, 0.1414], ["O", "4a", 0.0273, 0.4672, 0.9061], ["O", "4a", 0.0803, 0.7122, 0.7052], ["O", "4a", 0.1486, 0.9022, 0.8231], ["O", "4a", 0.17, 0.4031, 0.6237], ["O", "4a", 0.2368, 0.2048, 0.7307], ["O", "4a", 0.2151, 0.9582, 0.5312]], "relaxed_in": "r²SCAN+rVV10", "starting_structure": "a measured one from the Crystallography Open Database"}, "ground_state": {"method": "r²SCAN+rVV10", "program": "our DFT code", "energy_above_hull_meV_per_atom": 101, "magnetic_order": "none"}, "run_times": {"this_property": ["Our DFT code, r²SCAN+rVV10 single point with density of states (72 atoms, 36 k-points, 288-point k-mesh for the density of states): 4.6 min on 16 vCPUs (AMD EPYC)."]}}